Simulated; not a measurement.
{"formula": "La4MnOS6", "space_group": "P6_3mc", "property": "band gap and magnetic moments under pressure", "method": {"name": "r²SCAN, from cells of slightly less and more volume with the shape and atoms relaxed, at 0 K", "program": "dft", "known_error": "In our tests of r²SCAN on nine mostly stiff crystals without moments, the gap's dE/d ln V was on average 1.0 eV from the measured one and its dE/dP 7 meV per GPa, though a soft crystal's error per GPa can be many times that, and those tests say nothing of a magnet's slopes."}, "notes": ["The remaining notes are on the crystal's structure and ground state.", "r²SCAN can choose the wrong magnetic order, or give one to a crystal that really has none."], "caution": "The crystal's structure or ground state is in some doubt; see the notes after the results.", "values": {"gap_slope_with_pressure_meV_per_GPa": -40.1, "gap_slope_with_log_volume_eV": 2.94, "least_direct_gap_slope_with_log_volume_eV": 2.87, "log_moment_slope_with_log_volume": 0.15, "hydrostatic_bulk_modulus_GPa": 73.4}, "structure": {"cell": {"a": 9.517, "c": 6.855}, "sites": [["La", "2b", "1/3", "2/3", 0], ["La", "6c", 0.1975, 0.8025, 0.4672], ["Mn", "2a", 0, 0, 0.2804], ["O", "2b", "1/3", "2/3", 0.3459], ["S", "6c", 0.1231, 0.8769, 0.0679], ["S", "6c", 0.4693, 0.5307, 0.7453]], "relaxed_in": "r²SCAN", "starting_structure": "a measured one from the Crystallography Open Database"}, "ground_state": {"method": "r²SCAN", "program": "dft", "energy_above_hull_meV_per_atom": 15, "band_gap_eV": 2.12, "magnetic_order": "antiferromagnetic"}, "notes_on_the_results": {"notes": ["With 2% less and more volume (steps of 0.02 in ln V), and the shape and atoms relaxed, in the same magnetic order, the pressure changes by +1.54 and −1.40 GPa, which is a bulk modulus of 73.4 GPa. Each 1% of volume changes a by 0.32% and c by 0.36%.", "The r²SCAN gap changes by −58 meV when squeezed and by +59 meV when stretched, so dE/d ln V is 2.94 eV and dE/dP is −40.1 meV per GPa.", "The least direct gap changes by −57 meV when squeezed and by +58 meV when stretched, so its dE/d ln V is 2.87 eV and its dE/dP is −39.2 meV per GPa.", "The integral of the spin density's size, which is 0.40 μB per atom, changes by −0.28% when squeezed and by +0.30% when stretched, so d ln m/d ln V is 0.15.", "The remaining notes are on the crystal's structure and ground state.", "Without a U, the gap in r²SCAN of a compound with moments on an open d shell can be several times too narrow."]}, "run_times": {"this_property": ["r²SCAN relaxation in a fixed cell, 5 runs (24 atoms, 96 k-points, spin-polarised): from 40 s (1 step) to 2.3 min (6 steps) on 16 vCPUs (AMD EPYC), summing to 7.4 min.", "r²SCAN single point with band energies, 3 runs (24 atoms, 96 k-points, bands at 36 k-points, spin-polarised): 59 to 64 s each on 16 vCPUs (AMD EPYC), summing to 3.1 min.", "Together these used 2.8 vCPU-hours."]}}